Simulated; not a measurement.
{"material": "amorphous Si₀.₈Ge₀.₂O₂ on 4H-SiC", "family": "amorphous insulators on GaN and silicon carbide", "design": {"channel": "4H-SiC", "host": "Si", "guest": "Ge", "share": 0.2, "nitrogen": 0}, "what": "one cell of amorphous Si₀.₈Ge₀.₂O₂", "formula": "Ge8O80Si32", "method": "Quenched from the melt with the learned potential PET-MAD, which also gave the vibrations, and relaxed with its cell in r²SCAN (our DFT code). The gap with vibrations is from one snapshot, so its difference from the gap at rest is noisy. A gap is at Γ. It passes over one filled level for every 20 anions, and up to as many empty ones that are spread over fewer than ten atoms. The optical permittivity is from r²SCAN in VASP.", "check_against_measurements": {"summary": "Barriers for holes were compared with 18 photoemission values from three groups, mostly of simple oxides on GaN. A change of insulator within one group's values was 0.63 eV off, against 1.03 eV for predicting no change, but among the metal oxides alone it was hardly better than predicting no change. Barriers for electrons failed the same check (1.6 eV off, no better than no change), and oxynitrides, the interface's own dipole and the other properties are unchecked.", "properties": {"barrier for holes": {"bar": "missed, with an error in a change of 0.63 eV, where 0.5 was allowed and predicting no change gives 1.03", "least_change_taken_as_resolved": "0.65 eV"}}, "failed": {"barrier for electrons": "an error in a change of 1.63 eV, against a bar of 0.50 and 1.60 for predicting no change"}}, "known_limit": "Against 12 measured cases on GaN and SiC, ten of this method's conduction edges were within about 0.8 eV, as often high as low. MgO's was about 3 eV too low, and that of an oxide of Al and Ti 1.5 eV too high. So a change in the barrier for electrons between insulators was no better than predicting none.", "caveats": ["By our own rule, a cell is partly crystallised if its cations' strongest Bragg peak is over half a perfect crystal's. Glassy ones have 0.15 to 0.4 of it, and some lie between.", "The hybrid's gaps of these glasses can miss those of real films by about 2 eV either way. Silica's is 9.9 eV against a measured 8.9 (Afanas'ev and Stesmans, 2000), and MgO's barriers on GaN are 2.3 eV for holes and 0.1 for electrons, against a measured 1.2 and 2.8 (Supardan and colleagues, 2019)."], "quench_ps": 13.8, "partly_crystallised": false, "density_g_cm3": 2.649, "optical_permittivity_zz": 2.271, "gap_ev": {"r2scan": 5.096, "hse06": 6.347, "dielectric_dependent_pbe0": 9.201, "dielectric_dependent_pbe0_with_vibrations": 8.661}, "cations": {"Ge": {"anions_around": 4.125, "median_bond_angstrom": 1.74}, "Si": {"anions_around": 4.0, "median_bond_angstrom": 1.621}}, "largest_force_left_ev_angstrom": 0.034, "structure_from_learned_potential": {"lattice_angstrom": [[12.021, 0.0, 0.0], [0.0, 12.021, 0.0], [0.0, 0.0, 12.021]], "sites_fractional": [["O", 0.988, 0.0845, 0.5119], ["Si", 0.2526, 0.9301, 0.1612], ["Si", 0.0612, 0.8333, 0.3016], ["Ge", 0.9493, 0.9451, 0.5082], ["O", 0.2191, 0.9451, 0.6164], ["O", 0.7816, 0.2859, 0.8023], ["O", 0.1384, 0.7531, 0.7436], ["O", 0.86, 0.9557, 0.7262], ["O", 0.1086, 0.4944, 0.5601], ["Si", 0.3124, 0.7183, 0.0162], ["O", 0.1297, 0.4154, 0.3546], ["Si", 0.0796, 0.3416, 0.0717], ["O", 0.1284, 0.7412, 0.375], ["O", 0.7601, 0.0005, 0.0706], ["Si", 0.7434, 0.1611, 0.839], ["Si", 0.603, 0.7405, 0.7309], ["O", 0.9792, 0.0374, 0.0663], ["Si", 0.2116, 0.4599, 0.2578], ["O", 0.2846, 0.8068, 0.1149], ["Si", 0.0086, 0.1904, 0.5899], ["O", 0.4352, 0.3904, 0.088], ["O", 0.1602, 0.4172, 0.1438], ["O", 0.5769, 0.533, 0.9963], ["O", 0.6223, 0.0244, 0.5436], ["O", 0.1996, 0.0116, 0.0675], ["O", 0.875, 0.6418, 0.0725], ["Si", 0.8234, 0.3367, 0.097], ["O", 0.5887, 0.7542, 0.0979], ["Si", 0.4458, 0.498, 0.0075], ["O", 0.7668, 0.3753, 0.2123], ["O", 0.6097, 0.7254, 0.8636], ["O", 0.4713, 0.6491, 0.496], ["Si", 0.4848, 0.4295, 0.7757], ["O", 0.809, 0.4587, 0.6642], ["O", 0.4042, 0.7795, 0.9387], ["O", 0.295, 0.1837, 0.5946], ["O", 0.1553, 0.915, 0.252], ["O", 0.4174, 0.0153, 0.5895], ["Si", 0.8842, 0.6882, 0.1983], ["Si", 0.4545, 0.0852, 0.2431], ["O", 0.476, 0.7443, 0.6891], ["O", 0.1093, 0.1324, 0.9145], ["O", 0.495, 0.8638, 0.4603], ["Si", 0.4339, 0.3456, 0.2161], ["Si", 0.6797, 0.4777, 0.9267], ["O", 0.8063, 0.9367, 0.5202], ["Ge", 0.7306, 0.9894, 0.6359], ["Ge", 0.8484, 0.5271, 0.4018], ["Si", 0.5055, 0.9944, 0.4891], ["O", 0.979, 0.3864, 0.7748], ["O", 0.2976, 0.6173, 0.6344], ["O", 0.4072, 0.4644, 0.8821], ["O", 0.8312, 0.2028, 0.0972], ["Ge", 0.8297, 0.825, 0.771], ["O", 0.3598, 0.9939, 0.2112], ["O", 0.974, 0.9021, 0.3738], ["Si", 0.122, 0.6616, 0.8426], ["Ge", 0.6265, 0.045, 0.032], ["O", 0.4829, 0.5237, 0.6802], ["O", 0.6828, 0.852, 0.7111], ["O", 0.4865, 0.0643, 0.3735], ["O", 0.8317, 0.7857, 0.9106], ["Ge", 0.1165, 0.4042, 0.8131], ["Si", 0.8717, 0.6569, 0.9399], ["O", 0.9504, 0.3802, 0.0846], ["Si", 0.3016, 0.0541, 0.6411], ["Si", 0.8654, 0.3467, 0.7162], ["O", 0.0818, 0.2797, 0.5205], ["O", 0.1575, 0.5411, 0.7942], ["O", 0.7119, 0.4788, 0.3895], ["O", 0.3057, 0.4044, 0.5649], ["O", 0.3344, 0.4093, 0.2787], ["O", 0.9319, 0.4187, 0.4464], ["O", 0.9059, 0.5837, 0.2816], ["O", 0.5629, 0.9416, 0.953], ["Si", 0.3114, 0.3038, 0.6555], ["Si", 0.2391, 0.6708, 0.3467], ["O", 0.7791, 0.5667, 0.8934], ["O", 0.5578, 0.0704, 0.1563], ["O", 0.6477, 0.5623, 0.1987], ["O", 0.563, 0.7253, 0.3116], ["O", 0.0716, 0.1512, 0.7014], ["Si", 0.1225, 0.8745, 0.6853], ["O", 0.3477, 0.75, 0.3428], ["Si", 0.6662, 0.4471, 0.2663], ["Ge", 0.5436, 0.7996, 0.9697], ["O", 0.2011, 0.6953, 0.9461], ["Si", 0.2412, 0.5226, 0.5555], ["O", 0.2125, 0.3227, 0.7446], ["Si", 0.099, 0.0963, 0.043], ["O", 0.9883, 0.7728, 0.205], ["O", 0.4317, 0.3175, 0.72], ["O", 0.0901, 0.9532, 0.7906], ["O", 0.0248, 0.8568, 0.595], ["Si", 0.469, 0.7472, 0.4029], ["O", 0.6438, 0.1553, 0.9348], ["O", 0.1241, 0.3623, 0.9484], ["Si", 0.0628, 0.402, 0.4688], ["O", 0.3713, 0.6012, 0.0546], ["O", 0.6648, 0.6417, 0.6649], ["O", 0.264, 0.5745, 0.4353], ["O", 0.7008, 0.0994, 0.7279], ["Si", 0.8583, 0.0859, 0.0347], ["O", 0.7651, 0.7446, 0.2286], ["O", 0.742, 0.3848, 0.0012], ["Ge", 0.8014, 0.6008, 0.6391], ["O", 0.0988, 0.213, 0.1101], ["O", 0.9968, 0.6444, 0.892], ["Si", 0.6405, 0.6967, 0.2076], ["O", 0.8431, 0.6296, 0.5038], ["O", 0.8932, 0.2528, 0.623], ["O", 0.5528, 0.3765, 0.2726], ["Si", 0.4315, 0.6332, 0.6236], ["O", 0.879, 0.7016, 0.7106], ["O", 0.6131, 0.4238, 0.8204], ["Si", 0.1354, 0.0803, 0.7961], ["O", 0.2701, 0.0761, 0.7723], ["O", 0.4131, 0.2128, 0.2258], ["O", 0.2163, 0.5946, 0.2382], ["O", 0.8517, 0.1068, 0.9011]]}, "structure_after_r2scan": {"lattice_angstrom": [[11.966, -0.002, 0.016], [-0.002, 11.763, 0.237], [0.016, 0.237, 12.295]], "sites_fractional": [["O", 0.9994, 0.0934, 0.5097], ["Si", 0.2554, 0.9269, 0.1589], ["Si", 0.0624, 0.8351, 0.3046], ["Ge", 0.9513, 0.9542, 0.506], ["O", 0.2139, 0.948, 0.6152], ["O", 0.7836, 0.2859, 0.8046], ["O", 0.1359, 0.7496, 0.7404], ["O", 0.8632, 0.9632, 0.7173], ["O", 0.108, 0.511, 0.556], ["Si", 0.3052, 0.7172, 0.013], ["O", 0.1256, 0.4233, 0.3584], ["Si", 0.0768, 0.3448, 0.0734], ["O", 0.1322, 0.7391, 0.3755], ["O", 0.7595, 0.9895, 0.0693], ["Si", 0.7418, 0.1583, 0.8401], ["Si", 0.6034, 0.7451, 0.735], ["O", 0.9832, 0.0284, 0.0588], ["Si", 0.2084, 0.4601, 0.2596], ["O", 0.2795, 0.802, 0.1114], ["Si", 0.0132, 0.1938, 0.593], ["O", 0.4297, 0.3853, 0.0885], ["O", 0.1508, 0.4178, 0.152], ["O", 0.5724, 0.5325, 0.9968], ["O", 0.6175, 0.0344, 0.5477], ["O", 0.2067, 0.0142, 0.0657], ["O", 0.8854, 0.6503, 0.0712], ["Si", 0.8208, 0.3291, 0.096], ["O", 0.5741, 0.7496, 0.0983], ["Si", 0.4411, 0.495, 0.0065], ["O", 0.7638, 0.3613, 0.2099], ["O", 0.6058, 0.7344, 0.8658], ["O", 0.4794, 0.6498, 0.5005], ["Si", 0.4846, 0.4303, 0.7818], ["O", 0.817, 0.4606, 0.6663], ["O", 0.3969, 0.782, 0.9356], ["O", 0.3014, 0.1873, 0.6017], ["O", 0.1575, 0.9156, 0.2489], ["O", 0.4111, 0.0075, 0.5772], ["Si", 0.8823, 0.6923, 0.1952], ["Si", 0.4564, 0.0792, 0.2408], ["O", 0.4787, 0.7528, 0.6867], ["O", 0.1145, 0.1307, 0.9093], ["O", 0.5115, 0.8631, 0.4552], ["Si", 0.4287, 0.34, 0.2147], ["Si", 0.6768, 0.4775, 0.9308], ["O", 0.8072, 0.9579, 0.5166], ["Ge", 0.7311, 0.9999, 0.6341], ["Ge", 0.8375, 0.5287, 0.4026], ["Si", 0.5081, 0.9951, 0.4858], ["O", 0.9859, 0.3767, 0.7764], ["O", 0.2975, 0.633, 0.6264], ["O", 0.4048, 0.461, 0.8848], ["O", 0.8338, 0.1932, 0.0917], ["Ge", 0.8351, 0.8271, 0.7616], ["O", 0.3672, 0.982, 0.2085], ["O", 0.9805, 0.9079, 0.3774], ["Si", 0.1213, 0.6568, 0.8402], ["Ge", 0.6266, 0.0442, 0.0353], ["O", 0.4771, 0.5292, 0.6884], ["O", 0.6874, 0.8546, 0.7066], ["O", 0.4881, 0.0643, 0.3693], ["O", 0.8391, 0.7876, 0.8995], ["Ge", 0.1214, 0.3991, 0.8179], ["Si", 0.8748, 0.6571, 0.9406], ["O", 0.946, 0.3803, 0.0825], ["Si", 0.3033, 0.0515, 0.6398], ["Si", 0.8702, 0.3441, 0.7187], ["O", 0.0855, 0.2924, 0.5311], ["O", 0.1631, 0.5385, 0.7905], ["O", 0.7088, 0.4633, 0.3842], ["O", 0.3026, 0.4114, 0.5818], ["O", 0.3296, 0.4022, 0.278], ["O", 0.9298, 0.4282, 0.455], ["O", 0.8954, 0.5847, 0.2819], ["O", 0.5532, 0.9468, 0.9607], ["Si", 0.3149, 0.304, 0.6671], ["Si", 0.2457, 0.6712, 0.3474], ["O", 0.7776, 0.5689, 0.9024], ["O", 0.5638, 0.0724, 0.159], ["O", 0.651, 0.5568, 0.1953], ["O", 0.5664, 0.7163, 0.3107], ["O", 0.0783, 0.149, 0.7002], ["Si", 0.1181, 0.8749, 0.6842], ["O", 0.354, 0.7541, 0.3452], ["Si", 0.6656, 0.4363, 0.2628], ["Ge", 0.5358, 0.8012, 0.9701], ["O", 0.1947, 0.6941, 0.9434], ["Si", 0.2425, 0.5321, 0.5571], ["O", 0.2189, 0.3123, 0.7598], ["Si", 0.1014, 0.0944, 0.0367], ["O", 0.9853, 0.7778, 0.2131], ["O", 0.4363, 0.316, 0.7279], ["O", 0.0892, 0.9482, 0.7908], ["O", 0.0204, 0.86, 0.5959], ["Si", 0.4771, 0.7463, 0.4023], ["O", 0.6443, 0.1562, 0.9361], ["O", 0.1266, 0.3754, 0.9553], ["Si", 0.062, 0.4148, 0.473], ["O", 0.3641, 0.5968, 0.0511], ["O", 0.6653, 0.6394, 0.6813], ["O", 0.2746, 0.571, 0.4347], ["O", 0.6958, 0.1, 0.7323], ["Si", 0.8595, 0.0758, 0.031], ["O", 0.7605, 0.749, 0.2141], ["O", 0.7366, 0.3786, 0.0035], ["Ge", 0.7985, 0.6041, 0.6372], ["O", 0.0964, 0.2104, 0.1027], ["O", 0.9955, 0.633, 0.8867], ["Si", 0.6372, 0.6934, 0.2031], ["O", 0.8162, 0.6326, 0.4981], ["O", 0.8947, 0.2493, 0.6286], ["O", 0.5487, 0.3683, 0.2687], ["Si", 0.4331, 0.6413, 0.6243], ["O", 0.8823, 0.7042, 0.6997], ["O", 0.6131, 0.4265, 0.8256], ["Si", 0.1405, 0.0757, 0.7954], ["O", 0.2756, 0.0647, 0.7705], ["O", 0.4047, 0.2052, 0.2213], ["O", 0.222, 0.5977, 0.241], ["O", 0.8496, 0.0978, 0.9]]}, "run_times": ["r²SCAN and HSE06 on the channel's crystal in our DFT code (8 atoms): 8 s on 16 vCPUs (Intel Xeon).", "melt, quench and vibrations of the glass with PET-MAD, 6 runs (120 atoms): 2,476 to 2,564 s each on 4 vCPUs (AMD EPYC).", "r²SCAN relaxation of the glass in our DFT code, 5 runs (120 atoms): 98 to 581 s each on 16 vCPUs (AMD EPYC, Intel Xeon).", "levels of the glass in our DFT code, once with HSE06 and twice with dielectric-dependent PBE0, 5 runs (120 atoms): 268 to 457 s each on 16 vCPUs (AMD EPYC, Intel Xeon).", "r²SCAN relaxation of the glass in our DFT code, with no result: 325 s on 16 vCPUs (AMD EPYC).", "melt and quench of the insulator on the channel with PET-MAD, 10 runs (285 atoms): 797 to 1,622 s each on 16 vCPUs (AMD EPYC, Intel Xeon).", "r²SCAN relaxation of the stack in our DFT code, 10 runs (381 atoms): 174 to 792 s each on 16 vCPUs (AMD EPYC, Intel Xeon)."]}